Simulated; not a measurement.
{"formula": "Ca2Pd5Ga5", "space_group": "Pmmm", "property": "plasma frequency and Fermi velocity", "method": {"name": "r²SCAN", "program": "The DFT code and BoltzTraP2 26.3.1", "known_error": "In our tests on 28 metals, its plasma frequencies missed the measured ones by 13% in the median and were mostly too high, most of all in the magnets Fe and FeSn, at 1.7 and 2.6 times the measured."}, "notes": ["BoltzTraP2 interpolated the bands from 2924 irreducible k-points. The sums over the Fermi surface are at 300 K, without spin–orbit coupling. The plasma frequency is Drude's, unscreened. All electrons are taken to have one mean free path λ, which isn't calculated. Correlations that make electrons heavier are left out."], "values": {"plasma_frequency_eV": 4.69, "rms_fermi_velocity_1e5_m_per_s": 6.37, "resistivity_times_mean_free_path_1e-16_ohm_m2": 15.7, "lowest_plasma_frequency_eV": 4.09, "highest_plasma_frequency_eV": 5.41, "resistivity_times_mean_free_path_along_best_axis_1e-16_ohm_m2": 12.9, "resistivity_times_mean_free_path_along_worst_axis_1e-16_ohm_m2": 20.2}, "structure": {"cell": {"a": 4.23, "b": 5.34, "c": 9.427}, "sites": [["Ca", "1a", 0, 0, 0], ["Ca", "1g", 0, 0.5, 0.5], ["Pd", "1d", 0.5, 0, 0.5], ["Pd", "2q", 0, 0, 0.3093], ["Pd", "2r", 0, 0.5, 0.1653], ["Ga", "1f", 0.5, 0.5, 0], ["Ga", "4v", 0.5, 0.2523, 0.2613]], "relaxed_in": "r²SCAN", "starting_structure": "a calculated one from the Alexandria database"}, "ground_state": {"method": "r²SCAN", "program": "dft", "energy_above_hull_meV_per_atom": 55, "magnetic_order": "none"}, "notes_on_the_results": {"notes": ["The plasma frequency is 5.41 eV along a, 4.48 along b and 4.09 along c, with a root mean square of 4.69. On their own k-mesh, these sums have 0.37 states per eV and atom at the Fermi level.", "The resistivity times λ is 12.9 × 10⁻¹⁶ Ω m² along a, 15.8 along b and 20.2 along c, with a harmonic mean of 15.7."]}, "run_times": {"this_property": ["r²SCAN single point with band energies, 11 runs (12 atoms, 210 k-points): from 9 s (bands at 72 k-points) to 69 s (bands at 1,140 k-points) on 16 vCPUs, summing to 5.0 min.", "BoltzTraP2, band interpolation and Boltzmann transport, 5 runs (12 atoms, 7 bands): from 6 s (72 irreducible k-points) to 48 s (2,924 irreducible k-points) on 4 vCPUs (Intel Xeon), summing to 80 s.", "Together these used 85 vCPU-minutes."]}}